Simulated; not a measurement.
{"formula": "Mg2GaSbN4", "space_group": "Pmn2_1", "property": "electric field gradients and quadrupole couplings", "method": {"name": "r²SCAN", "program": "dft", "known_error": "In our tests on 74 crystals, 83 quadrupole couplings of various elements lay typically 10% from the measured ones, and within 25% four times in five, though small ones can be far off."}, "notes": ["The gradients are for atoms at rest. Vzz is the tensor's principal value of largest size. A coupling is the size of eQVzz/h, for the isotope's tabulated quadrupole moment Q (Stone, IAEA, INDC(NDS)-0833, 2021). A site's number counts its element's sites in the structure's order.", "Spin–orbit coupling is left out, which can move the gradients at and beside Sb. In our tests it moved some heavy elements' by next to nothing, and Bi's in Bi₂Se₃ by over half.", "The remaining notes are on the crystal's structure and ground state.", "The gap in r²SCAN is typically 20 to 30% too narrow, by our tests."], "caution": "Some of these results are doubtful; see the notes after them.", "values": {"sites": {"Mg": {"Vzz_1e21_V_per_m2": -0.86, "asymmetry": 0.4, "isotope": "25Mg", "quadrupole_coupling_size_MHz": 4.13, "highest_NQR_line_MHz": 1.2}, "Ga": {"Vzz_1e21_V_per_m2": 1.46, "asymmetry": 0.33, "isotope": "69Ga", "quadrupole_coupling_size_MHz": 6.02, "highest_NQR_line_MHz": 3.07}, "Sb": {"Vzz_1e21_V_per_m2": 2.76, "asymmetry": 0.82, "Vzz_axis": "at 65° to its shortest bond (to N)", "isotope": "121Sb", "quadrupole_coupling_size_MHz": 36.2, "highest_NQR_line_MHz": 9.86}, "N1": {"Vzz_1e21_V_per_m2": 5.93, "asymmetry": 0.83, "isotope": "14N", "quadrupole_coupling_size_MHz": 2.93, "highest_NQR_line_MHz": 2.81}, "N2": {"Vzz_1e21_V_per_m2": 5.82, "asymmetry": 0.91, "isotope": "14N", "quadrupole_coupling_size_MHz": 2.88, "highest_NQR_line_MHz": 2.81}, "N3": {"Vzz_1e21_V_per_m2": 6.0, "asymmetry": 0.59, "isotope": "14N", "quadrupole_coupling_size_MHz": 2.97, "highest_NQR_line_MHz": 2.66}}}, "structure": {"cell": {"a": 6.55, "b": 5.872, "c": 5.339}, "sites": [["Mg", "4b", 0.2497, 0.1658, 0], ["Ga", "2a", 0, 0.3377, 0.4948], ["Sb", "2a", 0, 0.6579, 0.9945], ["N", "2a", 0, 0.3436, 0.1298], ["N", "2a", 0, 0.6499, 0.6211], ["N", "4b", 0.2482, 0.1757, 0.6062]], "relaxed_in": "r²SCAN", "starting_structure": "a calculated one from the Alexandria database"}, "ground_state": {"method": "r²SCAN", "program": "dft", "energy_above_hull_meV_per_atom": 3, "magnetic_order": "none"}, "notes_on_the_results": {"notes": ["By Löwdin's projections, Sb's p orbital along the axis of Vzz holds 0.71 electrons, and the two across it 0.72 each on average. These counts move charge from anions to cations, so they compare only between sites with like neighbours, and to about 0.03 electron. In our tests an imbalance of under 0.2 electron followed the gradient poorly.", "Where the asymmetry is near 1, Vzz's sign and axis say little."]}, "run_times": {"this_property": ["r²SCAN single point with electric field gradients (16 atoms, 200 k-points): 16 s on 4 vCPUs (AMD EPYC).", "r²SCAN single point (16 atoms, 200 k-points): 25 s on 4 vCPUs (AMD EPYC).", "Together these used 2.7 vCPU-minutes."]}}